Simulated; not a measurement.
{"formula": "Li3FeF6", "space_group": "Pna2_1", "property": "orbital make-up of the electronic states", "method": {"name": "r²SCAN+U (U = 2.5 eV on Fe), with Löwdin's projections of the states", "program": "our DFT code", "known_error": "In our tests on eleven compounds of Cr to Ni, VASP's U, which acts on other orbitals than our DFT code's, gave the d states 1 to 9 points more of the valence edge, in one made the lowest empty state another band's, and moved the d states' centre up by up to 0.4 eV and the anion's p down by up to 0.6 in the five where those were compared, while another choice of orbitals often changes a share by 10 to 60% of itself."}, "notes": ["Our DFT code projects the states on free atoms' orbitals, made orthogonal by Löwdin's method, and our own script averages over energy, so counts and shares are approximate.", "A shell's centre is the mean energy of the middle 80% of its filled states, over all its element's atoms, and its marks are the means around their 10% and 90% points. Its count includes its share of the bonds, so a formally empty shell has one too.", "What a shell has below the lowest energy that is counted, as in the 2s bands of N, O and F, is left out, so its count can be short.", "Energies are from the valence-band top, and states are counted down to −12 eV. A shell may have gaps between its marks, so its centre is a mean and needn't be a level. Weight in a distant band can pull a mark far out, and the centre too.", "The U lowers the filled states of the shell that it acts on and raises the empty ones, so these figures depend on its size.", "The shares of the highest filled and the lowest empty state are means over any states that are degenerate with them. Those within 0.3 eV can differ, since a flatter band nearby can outweigh that state.", "The rest of the states lies in shells that aren't named, such as most elements' outer s, or in no orbital, as between the atoms. Most metals' empty p shells aren't projected on, so their neighbours' counts and shares take in part of that weight.", "The remaining notes are on the crystal's structure and ground state.", "In our tests on five chlorides and bromides, the gap in r²SCAN with a U was up to 1.5 eV too narrow. We have tested no fluoride, whose gap may be several eV too narrow.", "r²SCAN+U can choose the wrong magnetic order, or give one to a crystal that really has none."], "caution": "The crystal's structure or ground state is in some doubt; see the notes after the results.", "values": {"filled_shells": {"Fe 3d": {"electrons_per_atom": 5.5, "centre_eV": -4.99, "lower_mark_eV": -6.1, "upper_mark_eV": -1.1}, "F 2p": {"electrons_per_atom": 5.8, "centre_eV": -2.1, "lower_mark_eV": -3.8, "upper_mark_eV": -0.9}}, "shares_within_0.3_eV_of_the_valence_band_top_percent": {"F 2p": 74, "Fe 3d": 24, "the rest": 2}, "shares_within_0.3_eV_of_the_conduction_band_bottom_percent": {"Fe 3d": 92, "F 2p": 7}, "shares_of_the_highest_filled_state_percent": {"F 2p": 74, "Fe 3d": 24, "the rest": 1}, "shares_of_the_lowest_empty_state_percent": {"Fe 3d": 93, "F 2p": 6, "the rest": 1}, "other_spins_edge_below_the_valence_band_top_eV": 0.74, "other_spins_edge_above_the_conduction_band_bottom_eV": 3.93, "top_and_bottom_have_opposite_spins": true}, "structure": {"cell": {"a": 9.52, "b": 8.434, "c": 5.003}, "sites": [["Li", "4a", 0.1026, 0.0524, 0], ["Li", "4a", 0.1247, 0.6373, 0.4916], ["Li", "4a", 0.1489, 0.4481, 0.9979], ["Fe", "4a", 0.1287, 0.2587, 0.4985], ["F", "4a", 0.0095, 0.4187, 0.675], ["F", "4a", 0.0205, 0.0918, 0.656], ["F", "4a", 0.0228, 0.2556, 0.1679], ["F", "4a", 0.2305, 0.4409, 0.3512], ["F", "4a", 0.2412, 0.2659, 0.819], ["F", "4a", 0.2489, 0.6092, 0.8155]], "relaxed_in": "r²SCAN+U (U = 2.5 eV on Fe)", "starting_structure": "a calculated one from the Materials Cloud three-dimensional crystals database, as copied in the data set Massive Atomic Diversity"}, "ground_state": {"method": "r²SCAN+U", "program": "our DFT code", "energy_above_hull_meV_per_atom": 0, "magnetic_order": "ferromagnetic", "kind_of_order_is_decided_in_this_method": false}, "notes_on_the_results": {"notes": ["The remaining notes are on the crystal's structure and ground state.", "The magnetic order is undecided, since the lowest states are too close to rank with confidence.", "The gap depends on the order: in r²SCAN+U and on the same k-points, another state, with opposed spins and no net moment, has a gap that is 0.05 eV wider."]}, "run_times": {"this_property": ["Our DFT code, r²SCAN+U single point with density of states (40 atoms, 45 k-points, 462-point k-mesh for the density of states, spin-polarised): 3.3 min on 16 vCPUs (AMD EPYC)."]}}